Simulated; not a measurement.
{"formula": "LiCo2P3O10", "space_group": "P2_1/m", "property": "dielectric response", "method": {"name": "r²SCAN+U (U = 2.3 eV on Co) finite displacements for the vibrations and the Born charges, by forces and Berry phases, and HSE06 perturbation theory for the electronic permittivity, at 0 K, in its magnetic order", "program": "dft", "known_error": "In our tests of this method on magnetic insulators in which HSE06 gave a value, most of them with a U, the electronic permittivity was typically 5% from the measured one (12 crystals, whose mean errors reached 10%), and the static one typically 7% (15, many measured at room temperature, whose mean errors reached 21%)."}, "notes": ["Perturbation theory here doesn't take r²SCAN with spin, so the electronic permittivity is HSE06's, on the same structure.", "The indices and the reflectance, at normal incidence, hold well below the gap and above the vibrations, and the polarisability is by Clausius and Mossotti's relation. A single permittivity is a mean over directions, and the single index and the reflectance follow from the mean electronic permittivity. The principal indices are listed lowest first, and the birefringence is their spread.", "Tensors have x along a and y in the plane of a and b, and a Born tensor is that of the atom at its site's listed position, with a row for each direction of the field. An element's sites are numbered in the structure's order.", "The listed frequencies are harmonic, at Γ and transverse, with each degenerate set given once. Stability away from Γ wasn't calculated.", "The remaining notes are on the crystal's structure and ground state.", "In our tests on oxides, the gap in r²SCAN with a U missed measured ones by 0.5 eV on average, and was about as often too wide as too narrow.", "r²SCAN+U can choose the wrong magnetic order, or give one to a crystal that really has none."], "structure": {"cell": {"a": 4.595, "b": 8.486, "c": 9.008, "beta": 97.86}, "sites": [["Li", "2a", 0, 0, 0], ["Co", "4f", 0.0368, 0.0692, 0.3356], ["P", "2e", 0.3302, 0.25, 0.8226], ["P", "2e", 0.4593, 0.25, 0.1428], ["P", "2e", 0.6041, 0.25, 0.5376], ["O", "2e", 0.2997, 0.25, 0.447], ["O", "2e", 0.5534, 0.25, 0.975], ["O", "2e", 0.5645, 0.25, 0.7112], ["O", "2e", 0.7589, 0.25, 0.239], ["O", "4f", 0.158, 0.0997, 0.8142], ["O", "4f", 0.2252, 0.5995, 0.4834], ["O", "4f", 0.2838, 0.1005, 0.1562]], "relaxed_in": "r²SCAN+U (U = 2.3 eV on Co)", "starting_structure": "a measured one from the Crystallography Open Database"}, "values": {"static_permittivity": 7.25, "electronic_permittivity": 2.83, "ionic_permittivity": 4.42, "refractive_index": 1.68, "principal_refractive_indices": [1.673, 1.686, 1.69], "birefringence": 0.017, "reflectance_below_the_gap": 0.065, "electronic_polarisability_Å3_per_formula_unit": 15.8, "static_permittivity_tensor": [[7.97, 0, -0.69], [0, 6.72, 0], [-0.69, 0, 7.06]], "electronic_permittivity_tensor": [[2.8, 0, 0], [0, 2.84, 0], [0, 0, 2.86]], "born_charges_e": [{"site": "Li", "mean": 1.18, "tensor": [[1.13, 0.07, -0.01], [0.22, 1.1, 0.03], [0, 0.02, 1.3]]}, {"site": "Co", "mean": 2.36, "tensor": [[2.38, -0.04, 0.11], [0.01, 2.47, -0.09], [0, -0.03, 2.24]]}, {"site": "P1", "mean": 3.8, "tensor": [[3.5, 0, -0.47], [0, 3.73, 0], [0.01, 0, 4.17]]}, {"site": "P2", "mean": 3.65, "tensor": [[3.59, 0, 0.52], [0, 3.21, 0], [-0.22, 0, 4.16]]}, {"site": "P3", "mean": 3.88, "tensor": [[4.03, 0, -0.47], [0, 3.79, 0], [0.17, 0, 3.81]]}, {"site": "O1", "mean": -1.74, "tensor": [[-2.19, 0, -0.64], [0, -1.42, 0], [-0.74, 0, -1.61]]}, {"site": "O2", "mean": -1.87, "tensor": [[-1.26, 0, -0.09], [0, -1.02, 0], [-0.15, 0, -3.33]]}, {"site": "O3", "mean": -1.89, "tensor": [[-1.89, 0, 1.31], [0, -0.95, 0], [1.16, 0, -2.84]]}, {"site": "O4", "mean": -1.76, "tensor": [[-2.25, 0, -0.8], [0, -1.36, 0], [-0.71, 0, -1.67]]}, {"site": "O5", "mean": -1.61, "tensor": [[-1.34, -0.58, -0.09], [-0.55, -2.13, -0.2], [-0.15, -0.3, -1.37]]}, {"site": "O6", "mean": -1.76, "tensor": [[-1.73, -0.78, 0.15], [-0.67, -2.17, -0.11], [0.11, -0.09, -1.38]]}, {"site": "O7", "mean": -1.62, "tensor": [[-1.65, -0.54, 0.15], [-0.56, -1.72, 0.11], [0.28, 0.18, -1.49]]}], "infrared_active_frequencies_cm-1": [96, 132, 142, 147, 154, 163, 169, 181, 190, 198, 220, 222, 241, 250, 256, 262, 301, 304, 311, 339, 365, 384, 387, 419, 431, 446, 449, 476, 491, 510, 519, 538, 551, 563, 583, 620, 737, 743, 913, 1001, 1028, 1048, 1084, 1090, 1112, 1113, 1120, 1212], "permittivity_that_each_adds": [0.11, 0.01, 0.02, 0.15, 0.01, 0.03, 0.06, 0.05, 0.13, 0.78, 0.04, 0.07, 0.21, 0.27, 0.36, 0.02, 0.09, 0.0, 0.19, 0.12, 0.01, 0.05, 0.03, 0.08, 0.1, 0.08, 0.02, 0.0, 0.04, 0.3, 0.08, 0.0, 0.04, 0.08, 0.02, 0.02, 0.03, 0.02, 0.22, 0.05, 0.01, 0.09, 0.06, 0.08, 0.09, 0.05, 0.01, 0.04], "other_optical_frequencies_cm-1": [98, 106, 128, 132, 141, 153, 154, 179, 185, 188, 199, 213, 234, 256, 259, 282, 282, 311, 329, 348, 380, 382, 426, 430, 453, 492, 503, 514, 518, 550, 576, 600, 614, 729, 745, 908, 992, 1024, 1075, 1088, 1107, 1110, 1119, 1123, 1246], "highest_polar_longitudinal_frequency_cm-1": 1267}, "ground_state": {"method": "r²SCAN+U", "program": "dft", "energy_above_hull_meV_per_atom": 0, "magnetic_order": "antiferromagnetic"}, "notes_on_the_results": {"notes": ["Of the 4.42 that the ions add to the mean permittivity, 0.78 comes from the vibration at 198 cm⁻¹ (kinetic energy 57% Co and 36% O) and 0.36 from that at 256 cm⁻¹ (48% Co, 32% O and 13% P). The lowest vibration that adds 0.1 or more is at 96 cm⁻¹ (57% Li and 37% O), and adds 0.11. The polar vibrations' mean frequency, weighted by what each adds and taken over inverse squares, is 244 cm⁻¹.", "The lowest optical vibration's kinetic energy is 57% Li and 37% O, and the highest one's 56% O and 44% P.", "The structure's symmetry forbids piezoelectricity.", "For comparison, the crystal was relaxed again and calculated wholly in PBEsol, with a U of 3.32 eV on Co. Its volume there is 0.2% smaller. Its gap on the k-mesh is then 2.88 eV. That gives a mean electronic permittivity of 3.18 and a static one of 7.93, with the lowest vibration at 93 cm⁻¹. That relaxation, and any run in PBEsol with phonons or Berry phases, count in this record's times, but not in its values."]}, "run_times": {"this_property": ["r²SCAN+U finite-difference Γ-point phonons with their ground state (64 atoms, 3×3×3 k-mesh, spin-polarised): 2.0 h on 16 vCPUs (AMD EPYC).", "r²SCAN+U single point with Berry-phase polarisation, 56 runs (64 atoms, 3×3×3 k-mesh, spin-polarised): 29 s to 2.1 min each on 16 vCPUs (AMD EPYC), summing to 73 min.", "HSE06 single point (64 atoms, 4 k-points, spin-polarised): 21 min on 16 vCPUs (AMD EPYC).", "HSE06 DFPT permittivity and Born charges with their ground state (64 atoms, 4 k-points, further k-points of its own for the field's response, spin-polarised): 6.7 min on 32 vCPUs (AMD EPYC).", "PBEsol+U single point, 3 runs (64 atoms, spin-polarised): from 16 s to 42 s (both of those: 3×3×3 k-mesh) on 16 vCPUs (AMD EPYC), summing to 93 s.", "PBEsol+U search for the lowest filling of the orbitals (64 atoms, 4 k-points, spin-polarised, light settings): 7.1 min on 16 vCPUs (AMD EPYC).", "PBEsol+U relaxation (64 atoms, 3×3×3 k-mesh, spin-polarised, 7 steps): 38 s on 16 vCPUs (AMD EPYC).", "PBEsol+U single point with band energies, 2 runs (64 atoms, 60 k-points, spin-polarised): 86 s (bands at 49 k-points) and 97 s (bands at 69 k-points) on 16 vCPUs (AMD EPYC).", "PBEsol+U DFPT Γ-point phonons, permittivity and Born charges with their ground state (64 atoms, 24 k-points, 96-point k-mesh for the field's response in a reduced basis, spin-polarised): 4.2 h on 32 vCPUs (AMD EPYC).", "Together these used 199 vCPU-hours."]}}